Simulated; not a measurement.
{"formula": "Ac3RhSe2", "space_group": "Immm", "property": "relaxed structure and formation energy", "method": {"name": "r²SCAN+rVV10", "program": "dft", "known_error": "On compounds with a large volume per atom in our tests, it missed measured formation enthalpies by 0.06 eV per atom and volumes by 1.7% on average."}, "notes": ["A learned potential took the relaxation's first steps, and DFT finished it. No distortion of lower symmetry was looked for, except any that an order of spins or orbitals brings, so the crystal may be unstable against one.", "The values with spin–orbit coupling rest on a further run, with no atom moved. All the others leave it out.", "The hull is built from a list of measured and predicted phases of these elements, in the same method. Most of those were relaxed by a learned potential and then loosely by DFT, which in a few left the potential's cell as it was.", "In our tests the cohesive energies of 22 transition metals missed by 0.4 eV per atom on average, and a compound carries its elements' errors in proportion.", "The states at the Fermi level are averaged over about 0.1 eV.", "A label such as Ac1 counts that element's sites, in the structure's order.", "The formation energy is relative to fcc Rh, fcc Ac and trigonal Se.", "Our list of phases has no other structure of this formula, so none was compared.", "Actinium has no stable isotope, so this crystal is radioactive."], "structure": {"cell": {"a": 4.264, "b": 6.306, "c": 13.887}, "sites": [["Rh", "2a", 0, 0, 0], ["Ac", "2d", 0.5, 0, 0.5], ["Ac", "4j", 0.5, 0, 0.1476], ["Se", "4i", 0, 0, 0.3263]], "relaxed_in": "r²SCAN+rVV10", "before_relaxation": {"source": "a calculated one from the Alexandria database", "space_group": "Immm", "cell": {"a": 4.284, "b": 6.343, "c": 13.962}, "sites": [["Rh", "2a", 0, 0, 0], ["Ac", "2d", 0.5, 0, 0.5], ["Ac", "4j", 0.5, 0, 0.1484], ["Se", "4i", 0, 0, 0.3263]]}}, "values": {"formation_energy_eV_per_atom": -1.672, "energy_above_hull_meV_per_atom": 13, "cohesive_energy_eV_per_atom": 5.46, "band_gap_eV": 0.0, "states_at_fermi_level_per_eV_per_atom": 0.64, "unenhanced_sommerfeld_coefficient_mJ_per_K2_per_mol_of_atoms": 1.5, "density_g_per_cm3": 8.38, "volume_Å3_per_atom": 31.11, "magnetic_order": "none", "formation_energy_with_spin_orbit_eV_per_atom": -1.669, "band_gap_with_spin_orbit_eV": 0.0, "states_at_fermi_level_with_spin_orbit_per_eV_per_atom": 0.64, "dimensions_of_bonding": 3, "is_polar": false, "nearest_neighbours_Å": {"Rh–Ac": 2.96, "Ac–Se": 3.17}, "neighbours": {"Rh": "6 Ac (4 at 2.96 and 2 at 3.15 Å) [octahedron]", "Ac1": "2 Rh at 3.15 Å and 4 Se at 3.22 Å", "Ac2": "2 Rh at 2.96 Å and 4 Se (2 at 3.17 and 2 at 3.27 Å)", "Se": "6 Ac (2 at 3.17, 2 at 3.22 and 2 at 3.27 Å) [SeAc₆ octahedron, angles 81 to 98°]"}, "lowest_mixture_of_other_formulas": [{"formula": "Ac6RhSe5", "space_group": "C2/m", "share_of_atoms": 0.8, "formation_energy_eV_per_atom": -1.926, "structure_is_from": "Alexandria"}, {"formula": "AcRh", "space_group": "P6_3/mmc", "share_of_atoms": 0.2, "formation_energy_eV_per_atom": -0.72, "structure_is_by_analogy": true}], "energy_above_that_mixture_meV_per_atom": 13}, "notes_on_the_results": {"notes": ["Through its 4 Se, Ac1 shares edges with 4 Ac, and corners with 12 Ac (Ac–Se–Ac 85 to 179°). Through its 4 Se, Ac2 shares edges with 5 Ac, and corners with 10 Ac (Ac–Se–Ac 81 to 179°). That count leaves out Rh.", "The relaxed crystal is itself among the listed phases, one from Alexandria.", "No lower state came from starting with parallel or opposed spins. The first, coarse run had moments, which died in the relaxation."]}, "run_times": {"relaxation_and_ground_state": ["The learned potential PET-MAD, first guess at the structure, which DFT may not use (6 atoms): 7 s on 4 vCPUs (AMD EPYC).", "r²SCAN+rVV10 single point, 9 runs (6 atoms): from 26 s (240 k-points, light settings) to 2.9 min (200 k-points, spin-polarised, light settings) on 4 vCPUs (Intel Xeon), summing to 11 min.", "r²SCAN+rVV10 single point, 3 runs (12 atoms, spin-polarised, light settings): from 68 s (100 k-points) to 83 s (120 k-points) on 16 vCPUs (Intel Xeon), summing to 3.8 min.", "r²SCAN+rVV10 relaxation, 2 runs (6 atoms): 83 s (480 k-points, 5 steps) and 2.4 min (192 k-points, spin-polarised, 8 steps) on 16 vCPUs (Intel Xeon).", "r²SCAN+rVV10 single point with band energies (6 atoms, 243 k-points, bands at 210 k-points): 32 s on 16 vCPUs (Intel Xeon).", "r²SCAN+rVV10 single point with density of states (6 atoms, 135 k-points, 1,080-point k-mesh for the density of states): 24 s on 16 vCPUs (Intel Xeon).", "r²SCAN+rVV10+SOC single point with density of states (6 atoms, 135 k-points, 1,080-point k-mesh for the density of states): 3.2 min on 16 vCPUs (Intel Xeon).", "Together these used 3.9 vCPU-hours."]}}